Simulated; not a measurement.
{"film": "amorphous In–Ga–Zn oxide (In:Ga:Zn = 1:1:2)", "defect": "an oxygen vacancy", "method": "Plane-wave PAW DFT in VASP 6.6.1, with the potentials In_d, Ga_d_GW, Zn, O and H, at 450 eV, in a periodic amorphous cell of about 72 metal atoms, made self-consistent at the one k-point (¼, ¼, ¼). Each run begins with a rough one in PBEsol, which in a charged cell gives a BRMIX warning, as it starts from neutral atoms. Every run is a single point at a structure that r²SCAN relaxed in our DFT code, in a cell that a learned potential had quenched. A defect's structure is a minimum from a search about one site. It needn't be the lowest there, nor its charge the stable one. The cell has one defect for about 100 O, and a uniform background cancels any charge. Its O are matched to the perfect film's by the least movement, which also names any vacant site, and a distance from the defect is from the nearest of that site and its H. r²SCAN and LAK are meta-GGAs, and HSE06 is a screened hybrid. A quadrupole coupling, as NMR sees it, is C_Q = eQV_zz/h, where V_zz is the largest principal value in size of the electric field gradient at the nucleus, with the atoms at rest and no spin. η is that tensor's asymmetry, from 0 to 1, and near 1 the sign of C_Q means little. Q is 2.85783 for ²H, −25.58 for ¹⁷O, 772 for ¹¹⁵In, 107 for ⁷¹Ga and 122 for ⁶⁷Zn, in mb (Pyykkö, Mol. Phys. 116, 1328, 2018), the last good to 8%. The cores are frozen, so their polarisation is left out. The atoms described are any H, any hydroxyl's O, the nearest metal to any H on metal and, where electrons are trapped, the nearby metal or pair of metals whose spheres gain most s electrons in r²SCAN. Beside an H, those must also match the metals that hold the electrons in our DFT code. If that leaves no O or no metal, the most changed one is added, which is that within 4 Å whose 1s level the defect moves most, up or down. In, Ga and Zn count as bonded to O within 2.65, 2.35 and 2.5 Å, and to H within 2.45, 2.2 and 2.25, and H to O within 1.3.", "film's_making": "The film is modelled by 8 cubic, periodic and stoichiometric cells of 162 atoms, with no surface and no hydrogen of their own. A learned potential cooled each from a melt, at 30 K/ps from 1,900 to 700 K, at no pressure. Most compositions were cooled more slowly, but those like this one then tend to crystallise. r²SCAN relaxed the cells to zero pressure, though a cube keeps a shear stress of about 1 GPa, and aged them: it put a vacancy (neutral, and +2) or a proton at each O, or a hydride beside each metal atom, relaxed, undid that and relaxed again, and kept any form that was over 0.04 eV lower with no O–O or metal–metal bond. A wider search can still find lower ones. A sputtered or ALD film isn't made so, and its structure may differ.", "known_errors": "Against PySCF's r²SCAN with all electrons in 11 small molecules, the gradients at In, Ga and Zn were on average 10 to 12% too small with the usual potentials, and 2 to 4% with semicore ones, which free the next s and p shells. With either they were about 4% too small at O, and 3% too large at H. In four cells of amorphous InGaZnO₄, semicore potentials raised In's by 10%, Ga's by 9% and Zn's by 4%. No value here is corrected for that. In five defects' cells with the usual potentials, a cutoff of 600 eV or four k-points moved an element's in r²SCAN by under 1% on average. No larger cell was tried, and no second code has repeated a film.", "lab_check": "Against seven measured couplings of Zn, Ga and O in crystalline oxides and hydroxides, r²SCAN's median miss was 20%, which misses our bar of 15%, LAK's 20% and HSE06's 18%. r²SCAN's were 20 to 26% too small at three Ga, 43% at the one Zn, and up to 17% too large at three O. With semicore potentials, which we tried afterwards, its median miss was 18%. We found none at In or H, or in a film.", "series": "Quadrupole couplings: oxygen vacancies in amorphous In–Ga–Zn oxide (In:Ga:Zn = 1:1:2)", "cell": {"name": "cell 4, site 107", "atoms_with_no_defect": "In18 Ga18 Zn36 O90", "side_Å": 12.73, "film's_density_g/cm³": 5.67}, "charge": "0", "metals_about_the_vacant_site_in_the_perfect_film": "InZn2", "atoms_within_4_Å_of_the_defect_or_described_below,_by_their_numbers_in_this_cell,_xyz_in_Å": "the vacant site: 0.00 0.00 0.00; In 11: -1.16 -0.02 -1.33; Zn 43: 0.82 -1.63 -0.21; Zn 62: -1.31 -1.15 1.33; O 142: 2.26 0.19 -1.48; Zn 55: 2.25 1.72 -0.28; O 86: 1.89 -1.66 1.50; O 98: -2.21 1.77 -1.00; O 110: -0.13 1.35 -2.76; O 92: -2.69 -1.72 0.04; O 111: -0.08 -3.22 -0.99; O 90: 2.52 1.48 1.74; O 153: -2.59 0.04 2.22; In 12: -0.65 3.07 -1.40; O 116: -0.09 0.82 3.33; Zn 52: 1.34 0.12 -3.19; O 105: -0.61 -2.55 2.45; O 73: 2.54 -2.57 -0.96; O 114: -1.97 -1.11 -2.99; O 126: 1.38 3.43 -0.84; Ga 26: -1.80 1.49 3.04; Ga 31: 3.56 -1.08 -1.45", "nuclei": [{"nucleus": "¹⁷O of atom 111", "is": "the most changed O within 4 Å", "neighbours_(and_how_many_O_each_metal_has)": "Zn at 1.98 Å (3 O), In at 2.08 Å (6 O), In at 2.16 Å (6 O)", "from_the_defect_Å": 3.37, "in_the_perfect_film": "Zn at 2.03 Å (4 O), Zn at 2.11 Å (4 O), In at 2.11 Å (6 O), In at 2.32 Å (6 O)", "moved_from_there_Å": 0.15, "in_the_perfect_film_in_r²SCAN": {"C_Q_MHz": 2.13, "η": 0.98}, "C_Q_MHz": {"r²SCAN": 3.1, "LAK": 2.84, "HSE06": 3.31}, "η": {"r²SCAN": 0.79, "LAK": 0.87, "HSE06": 0.78}}, {"nucleus": "¹¹⁵In of atom 11", "is": "a metal with a share of the trapped electrons", "neighbours": "O at 2.10, 2.15 and 2.23 Å; nearest metal Zn at 2.78 Å", "from_the_defect_Å": 1.76, "in_the_perfect_film": "O at 2.08, 2.08, 2.11, 2.19 and 2.31 Å; nearest metal Zn at 3.08 Å", "moved_from_there_Å": 0.37, "s_electrons_gained_in_r²SCAN": 0.14, "in_the_perfect_film_in_r²SCAN": {"C_Q_MHz": 179, "η": 0.83}, "C_Q_MHz": {"r²SCAN": 279, "LAK": 284, "HSE06": 297}, "η": {"r²SCAN": 0.8, "LAK": 0.86, "HSE06": 0.85}}], "other_atoms_within_4_Å": {"columns": "the atom (and its neighbours), its distance from the defect in Å, C_Q in MHz in the perfect film in r²SCAN, the same here in r²SCAN, LAK and HSE06, and η here in r²SCAN", "rows": ["Zn 43 (3 O, was 4 O) 1.84 32.1 24.3 25.2 25.2 0.44", "Zn 62 (3 O, was 4 O) 2.19 23.6 21.9 21.6 21.9 0.56", "O 142 (GaZn2) 2.70 5.01 4.27 4.04 4.44 0.63", "Zn 55 (4 O) 2.85 -12.7 11.0 11.4 11.4 0.97", "O 86 (GaZn2, was GaZn3) 2.92 -2.47 3.10 2.83 3.23 0.72", "O 98 (In2Zn) 3.00 5.26 5.70 5.29 5.91 0.23", "O 110 (In3Zn) 3.08 3.35 4.13 3.82 4.35 0.50", "O 92 (InZn2, was In2Zn2) 3.20 -3.02 -3.04 -2.98 -3.23 0.64", "O 90 (GaZn3) 3.40 -2.97 3.15 2.96 3.25 0.80", "O 153 (InGaZn) 3.41 -3.14 3.61 3.34 3.82 0.81", "In 12 (5 O) 3.43 322 335 331 355 0.44", "O 116 (Ga2Zn) 3.43 3.56 4.34 4.02 4.54 0.58", "Zn 52 (4 O) 3.47 14.8 12.6 12.9 12.9 0.83", "O 105 (InGaZn) 3.59 4.23 4.42 4.03 4.66 0.40", "O 73 (InGaZn2) 3.74 -3.02 -3.27 -3.11 -3.42 0.45", "O 114 (In3Zn) 3.75 -2.98 -2.19 -2.09 -2.31 0.89", "O 126 (InZn3) 3.79 -2.79 -2.92 -2.85 -2.98 0.47", "Ga 26 (4 O) 3.84 -13.7 -13.1 -13.1 -13.8 0.48", "Ga 31 (4 O) 3.99 18.5 -13.7 -13.7 -14.3 0.95"]}, "run_times": ["r²SCAN ground state, with core levels and field gradients, in VASP, 2 runs (161 to 162 atoms): 636 to 830 s each on 16 vCPUs (AMD EPYC, Intel Xeon).", "LAK ground state, with core levels and field gradients, in VASP (161 atoms): 879 s on 16 vCPUs (Intel Xeon).", "HSE06 ground state, with core levels and field gradients, in VASP (161 atoms): 3,146 s on 16 vCPUs (AMD EPYC)."]}